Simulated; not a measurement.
{"formula": "La2ReO5", "space_group": "I4/m", "property": "refractive index and optical absorption", "method": {"name": "r²SCAN by independent particles, moved to HSE06's gap, without excitons, local fields, phonons or spin–orbit coupling", "program": "dft", "known_error": "In our tests on 54 crystals with direct gaps over 1.2 eV, it missed the refractive index measured below the gap by 3% on average, while Abbe numbers were about a quarter too high, and absorption near the edge was often only half the measured."}, "notes": ["If p, d or f levels of Re form a band edge, spin–orbit coupling mixes them, which can brighten a weak or forbidden transition, though not one that parity forbids. r²SCAN misplaces the f levels of La, so the transitions from or to them are unreliable.", "The onsets share the error of HSE06's gap. In our tests on 25 oxides of early transition metals to which it gave 2 to 4 eV, HSE06 missed the measured gap, mostly an edge of absorption, by 0.4 eV on average, and was usually too wide.", "Coordinates of k are in the reciprocal axes of the conventional cell.", "The remaining notes are on the crystal's structure and ground state.", "The gap in r²SCAN is typically 20 to 30% too narrow, by our tests.", "With spin–orbit coupling a gap in r²SCAN is usually too narrow, so it needn't be nearer the real one than the gap without."], "caution": "Some of these results are doubtful; see the notes after them.", "structure": {"cell": {"a": 8.943, "c": 6.032}, "sites": [["La", "8h", 0.106, 0.3181, 0], ["Re", "4e", 0, 0, 0.314], ["O", "4d", 0, 0.5, 0.25], ["O", "16i", 0.0947, 0.8134, 0.242]], "relaxed_in": "r²SCAN", "starting_structure": "a calculated one from the Materials Project"}, "values": {"refractive_index_at_long_wavelengths": 2.28, "electronic_permittivity": 5.19, "refractive_index_at_589_nm": 2.42, "refractive_index_at_589_nm_by_polarisation": {"across c": 2.36, "along c": 2.55}, "birefringence_at_long_wavelengths": 0.172, "birefringence_at_589_nm": 0.197, "abbe_number": null, "onset_of_direct_absorption_at_1_per_μm_eV": 2.19, "onset_above_band_gap_eV": 0.07, "onset_of_direct_absorption_at_10_per_μm_eV": 3.9, "direct_absorption_at_589_nm_per_μm": 0, "efficiency_of_an_ideal_solar_cell_0.5_μm_thick_by_direct_absorption_percent": 13.6}, "ground_state": {"method": "r²SCAN", "program": "dft", "energy_above_hull_meV_per_atom": 0, "magnetic_order": "none"}, "notes_on_the_results": {"notes": ["Every transition is moved up by 0.83 eV, which makes the least direct gap 2.15 eV, as in HSE06. The band gap in HSE06 is 2.13 eV, and without phonons nothing is absorbed between the two.", "The transition across r²SCAN's least direct gap, at a point near k = (0.49, 0.49, 0.46), is forbidden or nearly so: its Kane energy 2|p|²/m is under 0.01 eV. The first transition at that point whose mean Kane energy is 1 eV or more lies 1.79 eV higher.", "The polarisations' onsets lie close together: their spread, from where one reaches 1 per μm to where all do, is 0.01 eV.", "Up to 9 eV, the mean ε₂, smoothed, has peaks of 0.36 at 2.4 eV, 6.9 at 4.0 eV, 4.9 at 6.2 eV and 4.5 at 7.1 eV.", "The mean index rises by 0.0374 from 656 to 486 nm, for an Abbe number of 38.2, which doesn't count, since the crystal absorbs at or near those wavelengths.", "Sunlight (AM1.5G) offers 11.9 mA/cm² above the band gap of 2.13 eV, of which a film 500 nm thick on a mirror, with no reflection at its front, absorbs 8.1. With only the radiative loss of a perfect absorber with that gap, a film's efficiency would be 13.6%.", "Spin–orbit coupling, which is left out, narrows the least direct gap by 0.15 eV, and may move the onsets by as much. The absorption at 589 nm could then be much stronger."]}, "run_times": {"this_property": ["HSE06 single point with band energies (16 atoms, 81 k-points, bands at 7 k-points): 42 s on 16 vCPUs (AMD EPYC).", "r²SCAN single point with independent-particle optics, 2 runs (16 atoms, 96 k-points): 22 s (1 k-point for the optics, 80 empty bands) and 10 min (109 empty bands) on 4 vCPUs (AMD EPYC).", "Together these used 53 vCPU-minutes."]}}